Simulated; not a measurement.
{"formula": "Li6CaCeO6", "space_group": "P-31c", "property": "effective masses", "method": {"name": "r²SCAN without spin–orbit coupling or phonons, as the bare bands' conductivity masses, averaged over each edge's carriers at 300 K", "program": "The DFT code and BoltzTraP2 26.3.1"}, "notes": ["A carrier's mass is the harmonic mean over directions.", "The distance to the next band is the least at one k-point, among the states within 0.1 eV of the edge.", "Values are capped at 50 mₑ. A heavier mass is only rough, and the interpolation's noise can make it far too light.", "The remaining notes are on the crystal's structure and ground state.", "The gap in r²SCAN is typically 20 to 30% too narrow, by our tests."], "caution": "Some of these results are doubtful; see the notes after them.", "values": {"electron_mass_mₑ": "over 50", "electron_masses_by_direction_mₑ": {"in the ab plane": "over 50", "along c": "over 50"}, "electron_density_of_states_mass_mₑ": "over 50", "conduction_bottom_at": "L", "distance_to_the_next_conduction_band_eV": 0.0, "hole_mass_mₑ": 7.1, "hole_masses_by_direction_mₑ": {"in the ab plane": 7.0, "along c": 7.2}, "hole_density_of_states_mass_mₑ": 14, "effective_density_of_valence_states_at_300_K_per_cm3": 1.3e+21, "valence_top_at": "M", "distance_to_the_next_valence_band_eV": 0.0}, "structure": {"cell": {"a": 5.798, "c": 10.649}, "sites": [["Li", "12i", 0.0594, 0.3684, 0.5638], ["Ca", "2a", 0, 0, 0.25], ["Ce", "2c", "1/3", "2/3", 0.25], ["O", "12i", 0.042, 0.3459, 0.3818]], "relaxed_in": "r²SCAN", "starting_structure": "a calculated one from the Materials Project"}, "ground_state": {"method": "r²SCAN", "program": "dft", "energy_above_hull_meV_per_atom": 44, "magnetic_order": "none"}, "notes_on_the_results": {"notes": ["The conduction band comes within 0.02 eV of its bottom at M too.", "Electrons, whose edge lies at L: 480 mₑ in the ab plane and 22000 along c, with a harmonic mean of 710. Their band comes within 0.02 eV of that edge at M, where the gap counts as direct. Their density-of-states mass, with all bands and valleys, is 55 mₑ. Two bands meet at the edge, to within 5 meV.", "The conduction band may be cerium's 4f, which r²SCAN misplaces."], "on_the_method": {"known_error": "We have no test on bands as narrow as its electrons' and holes', whose masses depend strongly on the functional, and whose real carriers often hop as small polarons."}}, "run_times": {"this_property": ["r²SCAN single point with band energies, 5 runs (28 atoms, 48 k-points): from 10 s (bands at 28 k-points) to 27 s (bands at 320 k-points) on 16 vCPUs, summing to 81 s.", "r²SCAN single point with band energies (28 atoms, 48 k-points, bands at 1 k-point): 11 s on 4 vCPUs (Intel Xeon).", "BoltzTraP2, band interpolation and Boltzmann transport (28 atoms, 18 bands, 253 irreducible k-points): 8 s on 4 vCPUs (Intel Xeon).", "Together these used 23 vCPU-minutes."]}}